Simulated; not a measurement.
{"film": "amorphous In–Ga–Zn oxide (In:Ga:Zn = 3:2:1)", "defect": "an oxygen vacancy", "method": "Plane-wave PAW DFT in VASP 6.6.1, with the potentials In_d, Ga_d_GW, Zn, O and H, at 450 eV, in a periodic amorphous cell of about 72 metal atoms, made self-consistent at the one k-point (¼, ¼, ¼). Each run begins with a rough one in PBEsol, which in a charged cell gives a BRMIX warning, as it starts from neutral atoms. Every run is a single point at a structure that r²SCAN relaxed in our DFT code, in a cell that a learned potential had quenched. A defect's structure is a minimum from a search about one site. It needn't be the lowest there, nor its charge the stable one. The cell has one defect for about 100 O, and a uniform background cancels any charge. Its O are matched to the perfect film's by the least movement, which also names any vacant site, and a distance from the defect is from the nearest of that site and its H. The O K edge is the absorption of X-rays by one O's 1s electron, in the dipole approximation, as the mean of three polarisations. The cell is made self-consistent, without spin, with a whole 1s electron or half of one taken from that O and from the cell, in the meta-GGA r²SCAN or LAK. With that density held, the empty levels are found at four special k-points. A line's energy is its level, plus the cost in total energy of the whole hole in the same functional, plus one constant for each method, which puts crystalline ZnO's highest peak at 537.6 eV, the median of seven published spectra, which span 1.1 eV. Lines are Gaussians, 1 eV wide at half height, and there are no vibrations or excitations of a second electron. Everything is for 528 to 548 eV. The edge is where the cross-section first reaches 0.25 Mb, the mean energy is weighted by it, and a peak is a maximum that stands out by 3% of the highest. An initial-state shift is the depth of r²SCAN's 1s level with no hole, less the mean in the perfect cell. For that, the levels of the half of the atoms that lie furthest from the defect are aligned with the perfect cell's. The O is the hydroxyl's, or at a vacancy the one within 4 Å whose level the vacancy changes most, up or down. It's compared with the O at the same site of the perfect film. A film's spectrum would be the mean over all its O. The initial-state shifts aren't corrected for the charged defect's periodic images or background. In, Ga and Zn count as bonded to O within 2.65, 2.35 and 2.5 Å, and to H within 2.45, 2.2 and 2.25, and H to O within 1.3.", "film's_making": "The film is modelled by 8 cubic, periodic and stoichiometric cells of 174 atoms, with no surface and no hydrogen of their own. A learned potential cooled each from a melt, at 10 K/ps from 1,900 to 700 K, at no pressure. r²SCAN relaxed the cells to zero pressure, though a cube keeps a shear stress of about 1 GPa, and aged them: it put a vacancy (neutral, and +2) or a proton at each O, or a hydride beside each metal atom, relaxed, undid that and relaxed again, and kept any form that was over 0.04 eV lower with no O–O or metal–metal bond. A wider search can still find lower ones. A sputtered or ALD film isn't made so, and its structure may differ.", "known_errors": "At three sites in r²SCAN with a whole hole, a 3×3×3 mesh in place of the four k-points changed the cross-section by 1% on average, and moved the edge and peaks by at most 0.1 eV, though a faint peak can come or go. No larger cell was tried, and no second code has repeated a spectrum.", "lab_check": "Six measured peaks of crystalline β-Ga₂O₃, In₂O₃ and Mg(OH)₂ were compared with our nearest ones. On the scale that we had fixed beforehand, from the highest peaks of ZnO and MgO, r²SCAN's with a whole hole were 1.0 eV off on average, or 30% of the peaks' spacing, which misses our bar of 15%. That matched different peaks of MgO, so after seeing the spectra we set the scale here on ZnO alone. On it the miss is 0.5 eV (15%) with a whole hole in either functional, which is no fresh test. Half a hole does as well on the oxides, but gives no separate first peak in the hydroxide. The heights weren't checked, and we found no measured spectrum of a film like these or of a defect.", "series": "O K edges: oxygen vacancies in amorphous In–Ga–Zn oxide (In:Ga:Zn = 3:2:1)", "cell": {"name": "cell 3, site 129", "atoms_with_no_defect": "In36 Ga24 Zn12 O102", "side_Å": 12.99, "film's_density_g/cm³": 6.15}, "charge": "+2", "metals_about_the_vacant_site_in_the_perfect_film": "InGa2", "atoms_within_4_Å_of_the_defect_or_described_below,_by_their_numbers_in_this_cell,_xyz_in_Å": "the vacant site: 0.00 0.00 0.00; O 149: 0.44 -1.20 -1.42; O 101: 0.33 1.43 1.30; In 6: -1.19 -1.94 -0.12; Ga 47: -1.29 0.76 1.75; Ga 56: 0.77 0.53 -2.17; O 90: -0.02 1.97 -1.44; O 109: -2.42 -0.55 0.88; O 79: 2.37 -1.19 0.60; In 34: 2.33 0.66 1.51; O 119: -0.17 -2.64 1.52; O 141: -0.98 -0.34 3.20; O 166: 2.74 1.94 -0.15; In 12: 1.02 3.23 0.26; In 2: 2.70 -1.59 -1.43; O 88: -2.04 -1.96 -2.05; Zn 60: -2.06 2.23 -1.80; Ga 48: 0.25 -1.76 3.08; O 165: 2.52 0.21 -2.66; O 110: -2.74 1.93 1.55; In 23: -0.35 -2.00 -3.30; O 130: 0.12 0.07 -3.94; Zn 61: -3.92 0.64 0.23", "about_this_form": ["The film doesn't go back once this defect is undone, so its changes include a lasting rearrangement."], "O": "atom 166", "is": "the most changed O within 4 Å", "neighbours_(and_how_many_O_each_metal_has)": "Ga at 1.82 Å (4 O), In at 2.13 Å (6 O), In at 2.19 Å (6 O)", "from_the_defect_Å": 3.36, "in_the_perfect_film": "Ga at 1.90 Å (4 O), Ga at 1.99 Å (4 O), In at 2.26 Å (6 O), In at 2.41 Å (6 O)", "moved_from_there_Å": 0.26, "initial-state_shift_in_r²SCAN_eV": -0.12, "of_which_the_change_from_the_perfect_film_eV": -0.86, "absorption_in_the_perfect_film": {"cross-section_in_Mb_at_every_0.5_eV_from_528_eV": {"r²SCAN, whole hole": "0.00 0.00 0.00 0.00 0.00 0.00 0.00 0.03 0.10 0.27 0.59 0.95 1.19 1.23 1.05 0.95 0.92 1.01 1.02 0.87 0.76 0.73 0.70 0.58 0.48 0.41 0.36 0.34 0.32 0.30 0.29 0.29 0.28 0.27 0.26 0.26 0.26 0.27 0.28 0.26 0.24", "r²SCAN, half a hole": "0.00 0.00 0.00 0.00 0.00 0.00 0.02 0.06 0.14 0.29 0.49 0.73 1.03 1.15 1.10 1.02 0.99 1.18 1.31 1.21 1.12 1.09 0.95 0.78 0.67 0.57 0.51 0.46 0.42 0.40 0.39 0.36 0.33 0.32 0.31 0.29 0.31 0.32 0.30 0.27 0.25", "LAK, whole hole": "0.00 0.00 0.00 0.00 0.00 0.00 0.01 0.04 0.12 0.29 0.61 0.95 1.17 1.17 0.99 0.94 0.95 1.04 0.99 0.81 0.70 0.67 0.64 0.55 0.46 0.40 0.36 0.33 0.32 0.31 0.30 0.30 0.29 0.28 0.27 0.25 0.25 0.26 0.27 0.25 0.24"}, "peaks_in_eV_(and_Mb)": {"r²SCAN, whole hole": "534.3 (1.25), 536.8 (1.05)", "r²SCAN, half a hole": "534.4 (1.15), 537.0 (1.31)", "LAK, whole hole": "534.2 (1.21), 536.6 (1.05)"}, "edge_eV": {"r²SCAN, whole hole": 532.45, "r²SCAN, half a hole": 532.4, "LAK, whole hole": 532.4}, "mean_energy_eV": {"r²SCAN, whole hole": 538.05, "r²SCAN, half a hole": 538.37, "LAK, whole hole": 538.02}}, "absorption_with_the_defect": {"cross-section_in_Mb_at_every_0.5_eV_from_528_eV": {"r²SCAN, whole hole": "0.00 0.00 0.00 0.00 0.00 0.01 0.04 0.13 0.30 0.54 0.76 0.93 0.98 0.93 0.83 0.73 0.84 0.97 0.84 0.68 0.72 0.79 0.68 0.52 0.40 0.36 0.39 0.41 0.40 0.36 0.31 0.30 0.34 0.36 0.34 0.32 0.31 0.27 0.24 0.24 0.25", "r²SCAN, half a hole": "0.00 0.00 0.00 0.00 0.01 0.03 0.09 0.17 0.30 0.43 0.57 0.73 0.94 1.05 0.87 0.84 1.02 1.09 0.99 0.93 1.04 1.05 0.88 0.68 0.54 0.50 0.53 0.56 0.54 0.43 0.37 0.40 0.42 0.40 0.37 0.38 0.34 0.29 0.27 0.27 0.28", "LAK, whole hole": "0.00 0.00 0.00 0.00 0.00 0.01 0.05 0.14 0.31 0.55 0.77 0.92 0.95 0.90 0.84 0.77 0.88 0.95 0.78 0.63 0.68 0.76 0.65 0.50 0.39 0.34 0.36 0.40 0.39 0.36 0.32 0.31 0.34 0.36 0.34 0.31 0.30 0.26 0.23 0.23 0.25"}, "peaks_in_eV_(and_Mb)": {"r²SCAN, whole hole": "533.8 (0.99), 536.5 (0.97), 538.4 (0.79), 541.6 (0.41), 544.5 (0.36)", "r²SCAN, half a hole": "534.4 (1.06), 536.4 (1.10), 538.3 (1.08), 541.6 (0.56), 544.0 (0.42)", "LAK, whole hole": "533.8 (0.96), 536.4 (0.96), 538.4 (0.76), 541.7 (0.40), 544.4 (0.36)"}, "edge_eV": {"r²SCAN, whole hole": 531.89, "r²SCAN, half a hole": 531.81, "LAK, whole hole": 531.85}, "mean_energy_eV": {"r²SCAN, whole hole": 538.14, "r²SCAN, half a hole": 538.44, "LAK, whole hole": 538.1}}, "change_from_the_perfect_film_eV": {"edge": {"r²SCAN, whole hole": -0.57, "r²SCAN, half a hole": -0.58, "LAK, whole hole": -0.55}, "mean energy": {"r²SCAN, whole hole": 0.1, "r²SCAN, half a hole": 0.07, "LAK, whole hole": 0.08}}, "run_times": ["r²SCAN ground state, with core levels and field gradients, in VASP, 2 runs (173 to 174 atoms): 766 to 928 s each on 16 vCPUs (AMD EPYC).", "r²SCAN single point with a core hole, and its absorption at that density, in VASP, 2 runs (173 to 174 atoms): 1,773 to 2,280 s each on 16 vCPUs (AMD EPYC).", "r²SCAN single point with half a core hole, and its absorption at that density, in VASP, 2 runs (173 to 174 atoms): 1,732 to 2,268 s each on 16 vCPUs (AMD EPYC, Intel Xeon).", "LAK single point with a core hole, and its absorption at that density, in VASP, 2 runs (173 to 174 atoms): 2,499 to 2,695 s each on 16 vCPUs (AMD EPYC).", "LAK ground state, with core levels and field gradients, in VASP, 2 runs (173 to 174 atoms): 713 to 927 s each on 16 vCPUs (AMD EPYC, Intel Xeon)."]}